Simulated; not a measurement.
{"formula": "NiPt2Ag", "space_group": "R-3m", "property": "optical response and colour of a metal", "method": {"name": "r²SCAN", "program": "dft", "known_error": "In our tests on 21 metals, its reflectance near 633 nm missed the measured one by 4 percentage points in the median, but by 19 to 28 in copper, TiN and AuAl₂, and in an earlier test by 38 in VN."}, "notes": ["The spectrum is that of independent particles, without local fields or spin–orbit coupling. The free electrons' damping isn't calculated, but taken as 0.1 eV. The transitions between bands are smeared by 0.1 eV, and their lifetimes, which would smooth peaks and dips, are left out.", "A reflectance is a flat surface's at normal incidence, and the colour is that of its mirror reflection in daylight. They and ε are means over polarisations. The film is free-standing and has that mean ε, and the sunlight is AM1.5G. The sphere is far smaller than the wavelength, and a value for a range is a mean over photon energy.", "r²SCAN puts the filled d bands of Ag too high, so any transitions from them begin too low, in a true metal by some tenths of an eV. These are the figures of the magnetic order that is given, and can change much with that order. The plasma energy and colour can be far off if the moments are false.", "The lowest plasmon is taken as the first energy at which ε₁ rises through zero with an ε₂ under 2, or under 5 if that zero is sharp. The strongest peak of energy loss can lie far higher. Over 8 eV ε₁ often grazes zero, so the plasmon can be many eV wide, and another zero could have counted. Its energy hasn't been tested against measurement.", "The remaining notes are on the crystal's structure and ground state.", "r²SCAN can give a metal moments that are too large, or that the real one lacks, and can choose the wrong order."], "structure": {"cell": {"a": 2.765, "c": 26.797}, "sites": [["Ni", "3a", 0, 0, 0], ["Pt", "6c", 0, 0, 0.2573], ["Ag", "3b", 0, 0, 0.5]], "relaxed_in": "r²SCAN", "starting_structure": "a calculated one from the Alexandria database"}, "values": {"unscreened_plasma_energy_of_free_electrons_eV": 6.99, "least_unscreened_plasma_energy_over_polarisations_eV": 5.48, "polarisation_of_plasmon_and_onset": "across c", "lowest_plasmon_eV": 22.83, "interband_onset_eV": null, "reflectance_percent": {"450 nm": 57, "550 nm": 62, "633 nm": 66, "650 nm": 67}, "permittivity_at_633_nm": {"ε1": -11, "ε2": 16}, "interband_ε2": {"0.5 eV": 65, "0.75 eV": 46, "1 eV": 32, "1.25 eV": 27, "1.5 eV": 22, "2 eV": 15, "3 eV": 12, "5 eV": 4.9}, "plasmonic_quality_−ε1/ε2_at_633_nm": 0.65, "colour_CIELAB": {"L*": 83, "a*": 2, "b*": 4, "C*": 5}, "sunlight_absorbed_by_an_opaque_piece_percent": 29, "daylight_through_a_10_nm_film_percent": 27, "width_of_hyperbolic_range_eV": 0.0, "absorption_of_a_small_sphere_in_water_um2_per_um3": {"400 to 700 nm": 18, "700 to 1350 nm": 3.5}, "mean_interband_ε2_from_800_to_2500_nm": 37}, "ground_state": {"method": "r²SCAN", "program": "dft", "energy_above_hull_meV_per_atom": 20, "magnetic_order": "ferromagnetic"}, "notes_on_the_results": {"notes": ["The free electrons' plasma energy is 6.99 eV (7.6 across c and 5.5 along c). The plasmon is given for light polarised across c, where the crystal conducts best. That polarisation's ε₁ first rises through zero at 5.85 eV, but with an ε₂ of 4.4 that is too damped to count as a plasmon. With such a loss a zero counts only if its width is under a fifth of its energy, and this one's width is 3.78 eV. The lowest zero that is sharp, or has little loss, is the plasmon at 22.83 eV.", "For light polarised across c, the ε₂ of the transitions between bands is already over 1 at 0.3 eV, the lowest energy that is looked at, so no onset is given. A clear window, in which it stays under 1 just above the plasmon, is looked for only where the plasmon lies under 5 eV.", "At 633 nm, depending on the polarisation, it reflects 68% across c and 63% along c, a contrast of 4 points by the unrounded values.", "The absorption of a small sphere of it in water has no strong, clear peak between 0.5 and 5 eV, but rises to 95 μm² per μm³ by 5 eV. The sphere's plasmon needs ε₁ near −3.5 and a small ε₂.", "From 7.32 eV to 8 eV, the highest that is looked at, ε₁ is negative for one polarisation and positive for another, and that is the widest of several such stretches. But to count as hyperbolic it has to be larger in size than ε₂ in both, and no such range is 0.05 eV wide. Within that stretch it comes nearest at 7.99 eV, where ε is −0.25 + 4.0i across c and 0.32 + 3.3i along c."]}, "run_times": {"this_property": ["r²SCAN single point with independent-particle optics (4 atoms, 4,624 k-points, 2,312-point k-mesh for the optics, 74 bands, k·p interpolation between the k-points, spin-polarised): 58 s on 16 vCPUs (AMD EPYC)."]}}